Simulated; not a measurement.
{"formula": "Ti6Rh5Ga", "space_group": "Immm", "property": "magnetic ground state among collinear orders", "method": {"name": "r²SCAN", "program": "dft", "known_error": "On metals with no moment on V to Ni or in an f shell in our tests, it told rightly whether a magnet has a net moment or is an antiferromagnet in 4 of 7, gave moments to 7 of 18 that have no magnetic order, and made weak magnets' moments several times too large. Its competing phases and elements may have used any of our builds. Put on one zero, their energies agreed within 0.13 meV per atom in nine of ten, but about one magnetic run in fifty ended in another state."}, "notes": ["The moments are spins alone, and a site's is that within a sphere whose radius is about 0.4 of its atom's shortest bond.", "A label such as Ti2 counts that element's sites, in the structure's order."], "caution": "Some of these results are doubtful; see the notes after them.", "structure": {"cell": {"a": 4.099, "b": 7.079, "c": 12.271}, "sites": [["Ti", "4g", 0, 0.2416, 0], ["Ti", "8l", 0, 0.2554, 0.3315], ["Rh", "2b", 0, 0.5, 0.5], ["Rh", "4i", 0, 0, 0.17], ["Rh", "4j", 0.5, 0, 0.3396], ["Ga", "2c", 0.5, 0.5, 0]], "relaxed_in": "r²SCAN", "starting_structure": "a calculated one from the Alexandria database"}, "values": {"magnetic_order": "antiferromagnetic", "kind_of_order_is_decided_in_this_method": true, "net_moment_μB_per_formula_unit": 0.0, "site_moments_μB": {"Ti2": [0.3, -0.3]}, "list_of_orders": [{"order": "the ground state's order (spins opposed in all of the Ti2–Ti2 pairs at 3.46 Å)", "energy_meV_per_magnetic_atom": -5.6}, {"order": "no moments", "energy_meV_per_magnetic_atom": 0}]}, "ground_state": {"method": "r²SCAN", "program": "dft", "energy_above_hull_meV_per_atom": 65}, "notes_on_the_results": {"notes": ["By their coarse meshes of k-points, the list's energies can be several meV off.", "Spins are parallel out to 2.87 Å, and opposed in all of the Ti2–Ti2 pairs at 3.46 Å and in all at 3.62 Å. The spins form (011) layers 0.9 to 2.1 Å apart, two up and two down. DFT often gives a metal weak moments that the real one lacks, so this one's may not be real.", "This is the lowest state found from 14 collinear starts. The list's distances and energies, per magnetic atom, are from rougher runs with fewer k-points, on the structure relaxed from parallel spins. With the two compared states relaxed and with the full k-points, this state lies 6.0 meV per magnetic atom below the state without moments. The atoms that count as magnetic here are 2/3 of the Ti."]}}